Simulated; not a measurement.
{"formula": "Rb2KHfOF5", "space_group": "I4mm", "property": "refractive index and optical absorption", "method": {"name": "r²SCAN by independent particles, moved to HSE06's gap, without excitons, local fields, phonons or spin–orbit coupling", "program": "dft", "known_error": "In our tests on 54 crystals with direct gaps over 1.2 eV, it missed the refractive index measured below the gap by 3% on average, while Abbe numbers were about a quarter too high, and absorption near the edge was often only half the measured."}, "notes": ["The onsets share the error of HSE06's gap. In our tests on 19 crystals other than halides to which it gave over 6 eV, HSE06 missed the measured gap, mostly an edge of absorption, by 0.65 eV on average, and was usually too narrow.", "The remaining notes are on the crystal's structure and ground state.", "The gap of a halide in r²SCAN is typically 25 to 35% too narrow, by our tests."], "values": {"refractive_index_at_long_wavelengths": 1.5, "electronic_permittivity": 2.24, "refractive_index_at_589_nm": 1.51, "refractive_index_at_589_nm_by_polarisation": {"across c": 1.48, "along c": 1.55}, "birefringence_at_long_wavelengths": 0.062, "birefringence_at_589_nm": 0.066, "abbe_number": 70, "onset_of_direct_absorption_at_1_per_μm_eV": 6.18, "onset_above_band_gap_eV": 0.15, "onset_of_direct_absorption_at_10_per_μm_eV": 8.08, "direct_absorption_at_589_nm_per_μm": 0, "efficiency_of_an_ideal_solar_cell_0.5_μm_thick_by_direct_absorption_percent": 0.0}, "structure": {"cell": {"a": 6.41, "c": 9.229}, "sites": [["Rb", "4b", 0, 0.5, 0], ["K", "2a", 0, 0, 0.2353], ["Hf", "2a", 0, 0, 0.7519], ["O", "2a", 0, 0, 0.9542], ["F", "2a", 0, 0, 0.5143], ["F", "8c", 0.2231, 0.2231, 0.7237]], "relaxed_in": "r²SCAN", "starting_structure": "a calculated one from the Alexandria database"}, "ground_state": {"method": "r²SCAN", "program": "dft", "energy_above_hull_meV_per_atom": 38, "magnetic_order": "none"}, "notes_on_the_results": {"notes": ["Every transition is moved up by 0.92 eV, which makes the least direct gap 6.03 eV, as in HSE06. That is also its band gap.", "The transition across r²SCAN's least direct gap, at Γ, is weak: its Kane energy 2|p|²/m is 0.64 eV, as a mean over polarisations (0.96 across c and 0.00 along c). That is summed over the 2 transitions within about 0.03 eV of the lowest. The first transition at that point whose mean Kane energy is 1 eV or more lies 2.04 eV higher.", "Some polarisation reaches 1 per μm at 6.13 eV, and at 6.31 eV all of them do, a spread of 0.18 eV. By axis, it is first reached at 6.13 eV across c and 6.31 eV along c.", "Up to 13 eV, the mean ε₂, smoothed by 0.1 eV, has 5 peaks, of which the lowest in energy and the most prominent are 3.0 at 8.3 eV, 2.4 at 10.4 eV, 2.1 at 11.3 eV and 1.9 at 12.5 eV."]}, "run_times": {"this_property": ["HSE06 single point with band energies (10 atoms, 3×3×3 k-mesh, bands at 4 k-points): 14 s on 16 vCPUs (Intel Xeon).", "r²SCAN single point with independent-particle optics (10 atoms, 5×5×5 k-mesh, 90 bands, k·p interpolation between the k-points): 38 s on 4 vCPUs (Intel Xeon).", "r²SCAN single point with independent-particle optics (10 atoms, 5×5×5 k-mesh, 1 k-point for the optics, 28 empty bands): 20 s on 4 vCPUs (Intel Xeon).", "Together these used 7.6 vCPU-minutes."]}}